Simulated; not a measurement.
{"formula": "MnCoGe", "space_group": "Pnma", "property": "dilute substitutional solute", "of": {"solute": "P"}, "method": {"name": "r²SCAN supercell, relaxed in a fixed cell and corrected for its strain", "program": "dft", "known_error": "In pure non-magnetic metals, plain r²SCAN missed 22 measured heats of solution by 0.13 eV on average and up to 0.5, 32 changes of volume by 0.6 Å³ and up to 3.8, with transition metals' the worst, and 18 bindings with a vacancy by 0.07 eV and up to 0.2, and all three heats at saturation were 0.3 to 0.7 eV too high; no compound was checked; no magnet was checked in this functional."}, "notes": ["One atom of P took the place of one of Ge or Co or Mn in a ferromagnetic supercell of 72 atoms that repeats every 9.8 Å, and the atoms were relaxed in the fixed cell. Each of three unlike sites was calculated.", "The remaining notes are on the crystal's structure and ground state.", "A real form can lie above another if it is made at high pressure or temperature. DFT can also misrank two forms, as r²SCAN puts rutile above anatase, and hcp Co above bcc.", "r²SCAN puts the magnetic metals Cr, Fe and Co too low in energy beside many of their compounds, so one that has been made can seem unstable, most of all where that element is among its competing phases.", "r²SCAN can give a metal moments that are too large, or that the real one lacks, and can choose the wrong order.", "r²SCAN's large moments on Mn made several metals' volumes over 5% too large in our tests."], "values": {"replaces": "Ge", "heat_of_solution_from_its_element_eV": -1.21, "chemical_potential_of_the_replaced_atom_for_that_heat_from_its_element_eV": 0.0, "heat_of_solution_at_saturation_eV": 0.02, "change_of_volume_Å3_per_solute_atom": -2.8}, "structure": {"cell": {"a": 5.903, "b": 3.828, "c": 6.89}, "sites": [["Mn", "4c", 0.0147, 0.25, 0.194], ["Co", "4c", 0.161, 0.25, 0.558], ["Ge", "4c", 0.2707, 0.25, 0.882]], "relaxed_in": "r²SCAN", "starting_structure": "a calculated one from the Materials Project"}, "ground_state": {"method": "r²SCAN", "program": "dft", "energy_above_hull_meV_per_atom": 21, "magnetic_order": "ferromagnetic"}, "notes_on_the_results": {"notes": ["Its heat of solution on Ge is −1.21 eV, counted from black P (space group Cmce; measured enthalpies usually start from red P or else from white P, which lies higher), so dissolving it gives off heat. That is for the growth of the host that favours the solute most, with a chemical potential, counted from the element at 0 K, of 0.00 eV for Ge, in equilibrium with elemental Ge. The heat would be 1.39 eV on Co and 1.72 eV on Mn, in the growth that favours each. At saturation the heat on Ge is 0.02 eV, with chemical potentials, counted from the elements at 0 K, of −1.23 eV for P and 0.00 eV for Ge, in equilibrium with elemental Ge, solid Mn₅Ge₃ from the Materials Project, solid Co₂MnGe from the Materials Project and solid MnCoP from the Materials Project. With little or no cost even then, it may dissolve far beyond the dilute limit, or form a compound that isn't listed.", "With the P on Ge, relaxing moves the nearest atoms: 4 Co by 0.11 Å inwards on average; 5 Mn by 0.04 Å inwards on average. The P ends 0.07 Å off the site, and as nearest neighbours has 4 Co at 2.19 Å and 5 Mn at 2.59 Å. By the cell's stress and the host's bulk modulus, each atom of P would shrink the crystal by 2.8 Å³, or 21% of a mean atom's volume. The P has next to no moment. It changes the crystal's net moment by +0.89 μB.", "On Co the P would change the volume by +12.3 Å³, ends 0.50 Å off the site, and has 2 Co at 2.29 Å, 4 Ge at 2.46 to 2.54 Å and 1 Mn at 2.56 Å. On Mn it would change the volume by +6.7 Å³, ends 0.84 Å off the site, and has 4 Co at 2.26 to 2.39 Å, 1 Mn at 2.42 Å and 3 Ge at 2.51 to 2.67 Å.", "No site between the atoms was calculated. Each cell was relaxed again after the P had been pushed 0.3 Å off its place, so that no symmetry could hold it. That gained no more than 0.02 eV. A lower form may still have been missed. Zero-point motion and the entropy of vibrations are left out.", "The remaining notes are on the crystal's structure and ground state.", "The crystal lies 21 meV per atom above another structure of this formula, one built by analogy with a form of MnRhGe, in space group Ima2."]}, "run_times": {"this_property": ["Choice of a supercell: 2 s on 16 vCPUs (Intel Xeon).", "r²SCAN single point (12 atoms, 960 k-points, spin-polarised): 2.5 min on 4 vCPUs (Intel Xeon 6975P-C).", "r²SCAN single point, 5 runs (spin-polarised): from 44 s (12 atoms, 960 k-points) to 18 min (72 atoms, 160 k-points) on 16 vCPUs (AMD EPYC), summing to 49 min.", "r²SCAN relaxation in a fixed cell, 9 runs (72 atoms, 18 k-points, spin-polarised): from 3.4 min (5 steps) to 8.7 min (11 steps) on 16 vCPUs (AMD EPYC), summing to 42 min.", "Together these used 24 vCPU-hours.", "Its runs, timed or not, include those on the perfect crystal, but not any shared ones behind its elements' energies and its competing phases."]}}